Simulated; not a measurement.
{"formula": "RbKCaH4", "space_group": "I4mm", "property": "spin–orbit splittings at the band edges", "method": {"name": "r²SCAN with spin–orbit coupling", "program": "dft", "known_error": "In our tests on 11 semiconductors with no atom heavier than tellurium, r²SCAN's split-off energies were typically 5% under the measured ones (in Carrier and Wei, arXiv:cond-mat/0403409), while its gaps are usually too narrow, and its spin splittings have had only one test against measurement (Sakano et al., arXiv:1205.3005)."}, "notes": ["The bands, and so the gap, were made self-consistent with spin–orbit coupling, with no atom moved.", "Coordinates of k are in the reciprocal axes of the conventional cell.", "The remaining notes are on the crystal's structure and ground state.", "The gap in r²SCAN is typically 20 to 30% too narrow, by our tests."], "structure": {"cell": {"a": 4.441, "c": 14.479}, "sites": [["Rb", "2a", 0, 0, 0], ["K", "2a", 0, 0, 0.2956], ["Ca", "2a", 0, 0, 0.6496], ["H", "2a", 0, 0, 0.4892], ["H", "2a", 0, 0, 0.8066], ["H", "4b", 0, 0.5, 0.1521]], "relaxed_in": "r²SCAN", "starting_structure": "a calculated one from the Alexandria database"}, "values": {"r²SCAN_gap_without_the_coupling_eV": 3.84, "r²SCAN_gap_with_the_coupling_eV": 3.83, "valence_top_at": "near k = (0.42, 0, 0)", "conduction_bottom_at": "zone-boundary point k = (0.5, 0, 0.5)", "valence_spin_splitting_meV": 15, "conduction_spin_splitting_meV": 0, "conduction_spin_splitting_coefficient_α_eV_Å": "under 0.05"}, "ground_state": {"method": "r²SCAN", "program": "dft", "energy_above_hull_meV_per_atom": 18, "magnetic_order": "none"}, "notes_on_the_results": {"notes": ["Without the coupling, neither edge is a threefold level that lies clear of the other bands, so no split-off energy is given.", "Spins at the valence edge: the band's two branches lie 15 meV apart. The edge is a valley away from the k-points at which time reversal makes them meet, so it has no linear coefficient.", "Spins at the conduction edge: the band's two branches lie within 1 meV of each other. Near the zone-boundary point k = (0.5, 0, 0.5) they have no splitting that is linear in k, or one with a coefficient under 0.05 eV Å. The fit gives about 0.009, which is too small to be resolved here."]}, "run_times": {"this_property": ["r²SCAN+SOC single point with band energies (7 atoms, 75 k-points, with a search for the band edges over many further k-points): 15 s on 16 vCPUs (Intel Xeon)."]}}